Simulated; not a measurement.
{"formula": "Sr3SmRhO6", "space_group": "R-3c", "property": "large polarons", "method": {"name": "r²SCAN, by Fröhlich's model and Feynman's solution of it, from the band masses, the Born charges and the vibrations at Γ", "program": "our DFT code", "known_error": "In our tests on six simple semiconductors and halides, the electrons' coupling lay within 20% of the value that follows from measurements in five (listed by Devreese, arXiv:cond-mat/0004497) and was half of it in CuCl (whose measured phonon we took from memory), and holes, edges of d or f bands and compounds of Pb, Bi or Po weren't tested; none of those tests used our PAW files with 4f in the core."}, "notes": ["With 4f held in the core, the band edges are those of the other electrons, and the real crystal may have a 4f level between them.", "Masses are in electron masses, at the polar phonons' energy from each band edge, and α is the Fröhlich coupling. The model leaves out short-range forces, which can trap a carrier whatever its α.", "Here k is in the reciprocal vectors of the cell that is given.", "The remaining notes are on the crystal's structure and ground state.", "Sm is calculated as trivalent, with its 4f electrons held in the core, so their moment and levels are left out. Its PAW file is pslibrary's, regenerated with an added f projector that was set by agreement with VASP.", "Sm's empty 4f level may really lie below the conduction band, and narrow the gap.", "The gap in r²SCAN is usually too narrow, unless a real 4f level lies inside it."], "structure": {"cell": {"a": 9.808, "c": 11.466}, "sites": [["Sr", "18e", 0.3698, 0, 0.25], ["Sm", "6a", 0, 0, 0.25], ["Rh", "6b", 0, 0, 0], ["O", "36f", 0.0235, 0.1816, 0.3908]], "relaxed_in": "r²SCAN", "starting_structure": "a calculated one from the Materials Project"}, "values": {"electron_frohlich_coupling": 4.79, "electron_polaron_binding_meV": 263, "electron_polaron_mass_m_e": null, "hole_frohlich_coupling": 4.76, "hole_polaron_binding_meV": 263, "hole_polaron_mass_m_e": 15, "mean_longitudinal_polar_phonon_meV": 51}, "ground_state": {"method": "r²SCAN", "program": "our DFT code", "energy_above_hull_meV_per_atom": 0, "magnetic_order_without_4f_moments": "none"}, "notes_on_the_results": {"notes": ["ε∞ is 4.51 and ε₀ is 14.1, and 1/ε∞ − 1/ε₀, as a mean over directions, is 0.151. The longitudinal polar modes that screen most lie between 29 and 72 meV.", "Electrons, at a point near k = (0.57, 0, 0.25): the conductivity mass is 3.8, and α uses ⟨√m⟩² = 3.6. Summed over the polar modes, α is 4.79, and with a mean phonon of 51 meV the length √(ħ/2mω) is 4.6 Å. The polaron is bound by 263 meV, and its mass is 17. With the band's anisotropy, the coupling adds to the polaron's mass, to first order, as α = 5.88 would in a round band. By direction and band, the masses run from about 1.7 to 12 or more, so one mass stands for them only roughly. The polaron's mass counts as no value, since at so strong a coupling it rises steeply with any error in α, and the carrier may trap itself.", "Holes, at the zone-boundary point k = (0.5, 0.5, 0): the conductivity mass is 4.1, and α uses ⟨√m⟩² = 3.6. Summed over the polar modes, α is 4.76, and with a mean phonon of 51 meV the length √(ħ/2mω) is 4.5 Å. The polaron is bound by 263 meV, and its mass is 15. So heavy a carrier, with so short a length, may really be a small polaron, which this model doesn't describe. Another valley at Γ, 0.09 eV further from the gap, is left out.", "Each band within 0.12 eV of an edge is calculated out to 0.4 Å⁻¹ from it, and interpolated smoothly between the calculated directions. The conductivity mass is from the carriers' mean squared speed in those bands, by Boltzmann's weights. Their kT is set to two fifths of the phonons' energy, so that a parabolic band's current would be carried at that energy.", "For the coupling and the range of masses, a band is taken as a parabola in each direction, which understates α and the polaron's mass where it flattens further out. Where it doesn't reach the phonons' energy, the parabola is fitted where it comes nearest to that, and is rough. In the coupling, a split-off band counts by its Boltzmann factor at 300 K, or is left out if it's over 0.04 eV away and flat in some direction. A polaron's mass is the conductivity mass times the factor that Feynman's whole solution gives for the ellipsoid that best fits its band."]}, "run_times": {"this_property": ["Our DFT code, r²SCAN DFPT Γ-point phonons, permittivity and Born charges with their ground state (22 atoms, 54 k-points, 96-point k-mesh for the field's response in a reduced basis): 12 min on 16 vCPUs (Intel Xeon).", "Our DFT code, r²SCAN single point with band energies, 2 runs (22 atoms, 32 k-points): 13 s (bands at 105 k-points) and 24 s (bands at 197 k-points) on 16 vCPUs (Intel Xeon).", "Our DFT code, r²SCAN single point with band energies, 4 runs (22 atoms, 32 k-points): from 11 s (bands at 1 k-point) to 16 s (bands at 3 k-points) on 4 vCPUs (Intel Xeon), summing to 54 s.", "Together these used 3.5 vCPU-hours."]}}